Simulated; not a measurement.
{"formula": "SrV2(PO4)2·2H2O", "space_group": "C2/m", "property": "refractive index and optical absorption", "method": {"name": "r²SCAN+U by independent particles, moved to HSE06's gap, without excitons, local fields, phonons or spin–orbit coupling", "program": "dft", "known_error": "We have no test on magnets, and in our tests on 54 other crystals with direct gaps over 1.2 eV, it missed the refractive index measured below the gap by 3% on average."}, "notes": ["In a magnet one shift for all transitions is crude, and those within an ion's own shell, which colour many such crystals, are missing.", "The onsets share the error of HSE06's gap. In our tests on seven magnetic oxides of Ti or V, HSE06's gap was 0.9 to 2.2 eV wider than the measured one.", "The remaining notes are on the crystal's structure and ground state.", "In our tests on oxides, the gap in r²SCAN with a U missed measured ones by 0.5 eV on average, and was about as often too wide as too narrow.", "r²SCAN+U can choose the wrong magnetic order, or give one to a crystal that really has none."], "values": {"refractive_index_at_long_wavelengths": 1.72, "electronic_permittivity": 2.96, "refractive_index_at_589_nm": 1.74, "refractive_index_at_589_nm_by_polarisation": {"at 20° from a": 1.72, "at 44° from c": 1.74, "along b": 1.75}, "birefringence_at_long_wavelengths": 0.025, "birefringence_at_589_nm": 0.032, "abbe_number": 54, "onset_of_direct_absorption_at_1_per_μm_eV": 4.88, "onset_above_band_gap_eV": 0.92, "onset_of_direct_absorption_at_10_per_μm_eV": 5.4, "direct_absorption_at_589_nm_per_μm": 0, "efficiency_of_an_ideal_solar_cell_0.5_μm_thick_by_direct_absorption_percent": 0.0}, "structure": {"cell": {"a": 9.052, "b": 6.045, "c": 7.578, "beta": 114.53}, "sites": [["Sr", "2a", 0, 0, 0], ["V", "4f", 0.25, 0.25, 0.5], ["H", "4i", 0.0733, 0, 0.6425], ["H", "4i", 0.2498, 0, 0.7976], ["P", "4i", 0.4117, 0, 0.2168], ["O", "4i", 0.1823, 0, 0.6486], ["O", "4i", 0.2911, 0, 1.0045], ["O", "4i", 0.3058, 0, 0.3364], ["O", "8j", 0.0189, 0.2901, 0.2644]], "relaxed_in": "r²SCAN+U (U = 1 eV on V)", "starting_structure": "a calculated one from the Open Quantum Materials Database"}, "ground_state": {"method": "r²SCAN+U", "program": "dft", "energy_above_hull_meV_per_atom": 25, "magnetic_order": "antiferromagnetic"}, "notes_on_the_results": {"notes": ["Every transition is moved up by 0.97 eV, which makes the least direct gap 4.20 eV, as in HSE06. The band gap in HSE06 is 3.96 eV, and without phonons nothing is absorbed between the two.", "The transition across r²SCAN+U's least direct gap, at Γ, is forbidden or nearly so: its Kane energy 2|p|²/m is under 0.01 eV. No transition at that point up to 3.0 eV higher has a mean Kane energy of 1 eV.", "Direct absorption that is under 1 per μm, but can still matter in a thick piece, begins at the least direct gap of 4.20 eV.", "Some polarisation reaches 1 per μm at 4.80 eV, and at 5.03 eV all of them do, a spread of 0.22 eV. The first polarisation lies at 15° from a and the last at 35° from c, 86° apart.", "Up to 11 eV, the mean ε₂, smoothed by 0.1 eV, has peaks of 1.1 at 5.7 eV, 3.1 at 9.6 eV and 3.1 at 10.2 eV."]}, "run_times": {"this_property": ["HSE06 single point with band energies (19 atoms, 45 k-points, bands at 5 k-points, spin-polarised): 35 s on 16 vCPUs (Intel Xeon).", "r²SCAN+U single point with independent-particle optics (19 atoms, 192 k-points, 48-point k-mesh for the optics, 117 bands, k·p interpolation between the k-points, spin-polarised): 46 s on 16 vCPUs (Intel Xeon).", "r²SCAN+U single point with independent-particle optics (19 atoms, 192 k-points, 1 k-point for the optics, 43 empty bands, spin-polarised): 84 s on 16 vCPUs (Intel Xeon).", "Together these used 44 vCPU-minutes."]}}